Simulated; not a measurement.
{"formula": "Cs2Li3FeO4", "space_group": "Ibam", "property": "effective masses", "method": {"name": "r²SCAN+U without spin–orbit coupling or phonons, as the bare bands' conductivity masses, averaged over each edge's carriers at 300 K", "program": "The DFT code and BoltzTraP2 26.3.1"}, "notes": ["A carrier's mass is the harmonic mean over directions.", "The distance to the next band is the least at one k-point, among the states within 0.1 eV of the edge.", "The masses are averaged over magnetic domains.", "The moments are held in their order, which a real crystal may have lost at 300 K. Another order, even of nearly the same energy, can halve or double a heavy mass.", "Values are capped at 50 mₑ. A heavier mass is only rough, and the interpolation's noise can make it far too light.", "These masses can depend strongly on the U, and with the same U two codes differed by a quarter in one of our tests. Real carriers in such a crystal may hop as small polarons, which are left out.", "The remaining notes are on the crystal's structure and ground state.", "In our tests on oxides, the gap in r²SCAN with a U missed measured ones by 0.5 eV on average, and was about as often too wide as too narrow.", "r²SCAN+U can choose the wrong magnetic order, or give one to a crystal that really has none."], "caution": "Some of these results are doubtful; see the notes after them.", "structure": {"cell": {"a": 5.04, "b": 10.021, "c": 11.886}, "sites": [["Cs", "8j", 0.2392, 0.1277, 0], ["Li", "4a", 0, 0, 0.25], ["Li", "8g", 0, 0.241, 0.25], ["Fe", "4b", 0.5, 0, 0.25], ["O", "16k", 0.2362, 0.381, 0.1759]], "relaxed_in": "r²SCAN+U (U = 2.5 eV on Fe)", "starting_structure": "a guess, made by putting other elements into another crystal's structure, and relaxing or resizing it with learned potentials"}, "values": {"electron_mass_mₑ": 43, "electron_masses_by_direction_mₑ": {"along b": 23, "along a": "over 50", "along c": "over 50"}, "electron_density_of_states_mass_mₑ": 19, "effective_density_of_conduction_states_at_300_K_per_cm3": 2.1e+21, "distance_to_the_next_conduction_band_of_its_spin_eV": 0.0, "hole_mass_mₑ": 27, "hole_masses_by_direction_mₑ": {"along b": 20, "along a": 27, "along c": 43}, "hole_density_of_states_mass_mₑ": 14, "effective_density_of_valence_states_at_300_K_per_cm3": 1.3e+21, "distance_to_the_next_valence_band_of_its_spin_eV": 0.0}, "ground_state": {"method": "r²SCAN+U", "program": "dft", "energy_above_hull_meV_per_atom": 0, "magnetic_order": "antiferromagnetic"}, "notes_on_the_results": {"notes": ["Electrons: 23.1 mₑ along b, 64 along a and 92 along c, with a harmonic mean of 42.9. Their density-of-states mass, with all bands and valleys, is 19.1 mₑ. At the edge's own wavevector, the next band of its spin lies 0.07 eV higher. Among the states within 0.1 eV of the edge, that vertical distance falls to zero.", "The magnetic cell is twice as large as the crystal's primitive cell. That folds the bands, so the next band can be the same one, brought from another wavevector.", "The interpolation failed our checks on a uniform k-mesh of 100 points, so these masses are from one of 294, with any finer points near the band edges."], "on_the_method": {"known_error": "We have no test on magnets or on bands as narrow as its electrons' and holes', whose masses depend strongly on the functional and the U, and whose real carriers often hop as small polarons."}}, "run_times": {"this_property": ["r²SCAN+U single point with band energies, 12 runs (40 atoms, 72 k-points, spin-polarised): from 22 s (bands at 1 k-point) to 6.4 min (bands at 320 k-points) on 16 vCPUs, summing to 33 min.", "BoltzTraP2, band interpolation and Boltzmann transport, 2 runs (40 atoms, 20 bands): 5 s (170 irreducible k-points) and 9 s (605 irreducible k-points) on 4 vCPUs (AMD EPYC).", "Together these used 8.7 vCPU-hours."]}}